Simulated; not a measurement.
{"formula": "KTlBr4", "space_group": "Pnna", "property": "band gap under pressure", "method": {"name": "r²SCAN+rVV10, from cells of slightly less and more volume with the shape and atoms relaxed, at 0 K", "program": "dft", "known_error": "In our tests of r²SCAN on nine mostly stiff crystals without moments, the gap's dE/d ln V was on average 1.0 eV from the measured one and its dE/dP 7 meV per GPa, though a soft crystal's error per GPa can be many times that."}, "notes": ["The slopes leave out spin–orbit coupling, which can change them.", "The remaining notes are on the crystal's structure and ground state.", "The gap of a halide in r²SCAN+rVV10 is typically 25 to 35% too narrow, by our tests.", "With spin–orbit coupling a gap in r²SCAN+rVV10 is usually too narrow, so it needn't be nearer the real one than the gap without."], "structure": {"cell": {"a": 7.927, "b": 10.193, "c": 10.382}, "sites": [["K", "4d", 0.1779, 0.25, 0.25], ["Tl", "4c", 0.25, 0, 0.676], ["Br", "8e", 0.0088, 0.5462, 0.3232], ["Br", "8e", 0.1421, 0.6968, 0.959]], "relaxed_in": "r²SCAN+rVV10", "starting_structure": "a calculated one from the Materials Project"}, "values": {"gap_slope_with_pressure_meV_per_GPa": -82.5, "gap_slope_with_log_volume_eV": 1.15, "least_direct_gap_slope_with_log_volume_eV": 1.15, "hydrostatic_bulk_modulus_GPa": 14.0}, "ground_state": {"method": "r²SCAN+rVV10", "program": "dft", "energy_above_hull_meV_per_atom": 0, "band_gap_eV": 2.08, "band_gap_with_spin_orbit_eV": 1.96, "magnetic_order": "none"}, "notes_on_the_results": {"notes": ["With 2% less and more volume (steps of 0.02 in ln V), and the shape and atoms relaxed, the pressure changes by +0.30 and −0.26 GPa, which is a bulk modulus of 14.0 GPa. Each 1% of volume changes a by 0.25%, b by 0.43% and c by 0.32%.", "The r²SCAN+rVV10 gap changes by −22 meV when squeezed and by +24 meV when stretched, so dE/d ln V is 1.15 eV and dE/dP is −82.5 meV per GPa.", "The gap stays direct, so the least direct gap has nearly the same slope."]}, "run_times": {"this_property": ["r²SCAN+rVV10 relaxation in a fixed cell, 6 runs (24 atoms, 54 k-points): from 13 s (1 step) to 37 s (4 steps) on 16 vCPUs, summing to 2.2 min.", "r²SCAN+rVV10 single point with band energies, 3 runs (24 atoms, 3×3×3 k-mesh, bands at 19 k-points): 9 to 19 s each on 16 vCPUs, summing to 38 s.", "Together these used 46 vCPU-minutes."]}}